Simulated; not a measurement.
{"formula": "Sr3CrNb2O9", "space_group": "P-3m1", "property": "band gap", "method": {"name": "HSE06, without phonons or spin–orbit coupling", "program": "dft", "known_error": "In our tests HSE06 and r²SCAN disagreed on which magnets are half-metals, as on Co₂MnSi and Co₂FeSi, and we have no test of one spin's gap against measurement."}, "notes": ["HSE06 exaggerates a metal's splitting of the spins, and can make a half-metal of one that really has no such gap, or no moments.", "The calculation keeps the crystal's symmetry, so it could miss a gap that needs orbitals or charges to order, or atoms to pair.", "Spin–orbit coupling, which is left out, can open a gap in a partly filled 4d or 5d shell.", "An atomic sphere holds only a third to three quarters of a 4d or 5d ion's spin.", "The remaining notes are on the crystal's structure and ground state.", "r²SCAN+U can choose the wrong magnetic order, or give one to a crystal that really has none."], "caution": "The crystal's structure or ground state is in some doubt; see the notes after the results.", "values": {"band_gap_eV": 0.0, "gap_of_one_spin_eV": 3.84, "sizes_of_the_largest_moments_within_atomic_spheres_μB": {"Cr": 2.32, "Nb": 0.2}}, "structure": {"cell": {"a": 5.621, "c": 6.894}, "sites": [["Sr", "1a", 0, 0, 0], ["Sr", "2d", "1/3", "2/3", 0.3392], ["Cr", "1b", 0, 0, 0.5], ["Nb", "2d", "1/3", "2/3", 0.8244], ["O", "3e", 0.5, 0, 0], ["O", "6i", 0.1654, 0.8346, 0.6653]], "relaxed_in": "r²SCAN+U (U = 1 eV on Cr)", "starting_structure": "a calculated one from the Alexandria database"}, "ground_state": {"method": "r²SCAN+U", "program": "dft", "energy_above_hull_meV_per_atom": 14, "band_gap_eV": 0.0, "magnetic_order": "ferromagnetic"}, "notes_on_the_results": {"notes": ["It is a half-metal in HSE06: the majority spin has a gap of 3.84 eV, with the Fermi level about 3.3 eV above the gap's lower edge.", "In r²SCAN+U it is a half-metal too.", "The remaining notes are on the crystal's structure and ground state.", "The lowest calculated mixture of competing phases rests on the fitted energy of Cr, with which that metal's compounds are usually off by 0.1 eV for each of its atoms, and seldom by over 0.3. Alloys and other metal-rich compounds of Cr are left out in r²SCAN+U, and one of them might lower the mixture.", "The Cr ions lie on a symmetry axis and, by a rough count from the net moment, may have their d level partly filled. Uniform strains that split it led to no clearly lower state, but no run started from a Jahn–Teller distortion that alternates from ion to ion. So r²SCAN+U could have missed a gap that needs such a distortion, or an order of the orbitals or charges.", "The ground state's Fermi level lies about 0.8 eV above a gap of about 1.5 eV, with 1 electron between them for every 15 atoms.", "The crystal comes out as a metal with its U, which suits insulators: a U favours moments, and an order of charges or orbitals that would open a gap can be missed."]}, "run_times": {"this_property": ["HSE06 single point with band energies, 2 runs (15 atoms, 100 k-points, bands at 5 k-points, spin-polarised): 73 s to 1.9 min each on 16 vCPUs (AMD EPYC).", "PBEsol+U single point, 2 runs (15 atoms, 18 k-points, spin-polarised): 10 to 12 s each on 4 vCPUs (AMD EPYC).", "PBEsol+U search for the lowest filling of the orbitals (15 atoms, 18 k-points, spin-polarised, light settings): 78 s on 4 vCPUs (AMD EPYC).", "Together these used 57 vCPU-minutes."]}}